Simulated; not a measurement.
{"formula": "Ca2B5O9Cl·H2O", "space_group": "P1", "property": "dielectric response", "method": {"name": "r²SCAN perturbation theory, at 0 K", "program": "dft"}, "notes": ["Harmonic stretches of bonds to H lie several per cent above the real ones.", "Any group that turns in the real crystal, and would add to the static permittivity, is held here in one orientation.", "The indices and the reflectance, at normal incidence, hold well below the gap and above the vibrations, and the polarisability is by Clausius and Mossotti's relation. A single permittivity is a mean over directions, and the single index and the reflectance follow from the mean electronic permittivity. The principal indices are listed lowest first, and the birefringence is their spread.", "Tensors have x along a and y in the plane of a and b, and a Born tensor is that of the atom at its site's listed position, with a row for each direction of the field. An element's sites are numbered in the structure's order.", "The listed frequencies are harmonic, at Γ and transverse, with each degenerate set given once. Stability away from Γ wasn't calculated.", "The static permittivity is for a cell that keeps its shape, so it leaves out any part from a piezoelectric strain.", "The remaining notes are on the crystal's structure and ground state.", "The gap in r²SCAN is typically 20 to 30% too narrow, by our tests."], "structure": {"cell": {"a": 6.272, "b": 6.464, "c": 6.563, "alpha": 74.04, "beta": 61.78, "gamma": 61.38}, "sites": [["Ca", "1a", 0, 0, 0], ["Ca", "1a", 0.1036, 0.5505, 0.5541], ["H", "1a", 0.6847, 0.5184, 1.0169], ["H", "1a", 0.9235, 0.4782, 0.0678], ["B", "1a", 0.0353, 0.0987, 0.5284], ["B", "1a", 0.3916, 0.997, 0.1326], ["B", "1a", 0.5037, 0.8779, 0.463], ["B", "1a", 0.6225, 0.4296, 0.5481], ["B", "1a", 0.6338, 0.0219, 0.6832], ["O", "1a", 0.1344, 0.0335, 0.2903], ["O", "1a", 0.2446, 0.0572, 0.5883], ["O", "1a", 0.4299, 0.9968, 0.9114], ["O", "1a", 0.469, 0.6551, 0.4997], ["O", "1a", 0.5208, 0.2694, 0.5897], ["O", "1a", 0.5857, 0.9441, 0.205], ["O", "1a", 0.7011, 0.8544, 0.5295], ["O", "1a", 0.8682, 0.3576, 0.5415], ["O", "1a", 0.8796, 0.969, 0.7006], ["O", "1a", 0.8769, 0.4339, 0.9694], ["Cl", "1a", 0.2901, 0.5296, 0.0806]], "relaxed_in": "r²SCAN", "starting_structure": "a measured one from the Crystallography Open Database"}, "values": {"static_permittivity": 8.28, "electronic_permittivity": 2.74, "ionic_permittivity": 5.54, "refractive_index": 1.66, "principal_refractive_indices": [1.637, 1.647, 1.684], "birefringence": 0.048, "reflectance_below_the_gap": 0.061, "electronic_polarisability_Å3_per_formula_unit": 18.0, "static_permittivity_tensor": [[9.09, 0.82, -0.56], [0.82, 8.63, -0.65], [-0.56, -0.65, 7.13]], "electronic_permittivity_tensor": [[2.83, -0.03, 0], [-0.03, 2.7, -0.02], [0, -0.02, 2.69]], "born_charges_e": [{"site": "Ca1", "mean": 2.44, "tensor": [[2.62, -0.02, 0.06], [-0.02, 2.22, -0.06], [0.07, -0.1, 2.49]]}, {"site": "Ca2", "mean": 2.45, "tensor": [[2.63, 0, 0.04], [-0.03, 2.51, -0.01], [0.05, -0.03, 2.22]]}, {"site": "H1", "mean": 0.58, "tensor": [[0.99, -0.12, -0.12], [-0.09, 0.39, -0.03], [-0.12, -0.01, 0.36]]}, {"site": "H2", "mean": 0.53, "tensor": [[0.77, 0.03, 0.07], [0.05, 0.41, -0.04], [0.06, -0.04, 0.4]]}, {"site": "B1", "mean": 2.36, "tensor": [[2.32, -0.24, -0.32], [-0.2, 2.35, 0.07], [-0.11, 0.07, 2.41]]}, {"site": "B2", "mean": 2.13, "tensor": [[2.43, -0.28, 0.12], [-0.35, 1.14, 0.08], [0.24, 0.14, 2.83]]}, {"site": "B3", "mean": 2.5, "tensor": [[2.59, -0.16, 0.25], [0.19, 2.53, -0.1], [0.14, -0.08, 2.38]]}, {"site": "B4", "mean": 2.11, "tensor": [[2.5, -0.16, -0.13], [-0.24, 2.8, -0.38], [-0.25, -0.4, 1.04]]}, {"site": "B5", "mean": 2.55, "tensor": [[2.45, 0.28, -0.02], [0.1, 2.52, 0.02], [-0.26, 0.07, 2.67]]}, {"site": "O1", "mean": -1.69, "tensor": [[-1.61, 0.07, 0.27], [0.09, -1.1, -0.39], [0.21, -0.32, -2.37]]}, {"site": "O2", "mean": -1.72, "tensor": [[-2.0, 0.45, 0.03], [0.43, -1.59, -0.19], [0.05, -0.2, -1.57]]}, {"site": "O3", "mean": -1.74, "tensor": [[-1.47, -0.09, 0.14], [-0.08, -0.97, 0.01], [0.07, -0.11, -2.79]]}, {"site": "O4", "mean": -1.72, "tensor": [[-1.45, -0.07, 0], [-0.11, -2.68, 0.36], [0.01, 0.4, -1.05]]}, {"site": "O5", "mean": -1.69, "tensor": [[-1.67, -0.22, 0.03], [-0.21, -2.35, 0.39], [0.12, 0.47, -1.06]]}, {"site": "O6", "mean": -1.68, "tensor": [[-2.01, 0.23, -0.27], [0.24, -1.04, 0.29], [-0.3, 0.21, -1.99]]}, {"site": "O7", "mean": -1.78, "tensor": [[-2.24, -0.11, -0.47], [-0.18, -1.61, -0.33], [-0.41, -0.3, -1.47]]}, {"site": "O8", "mean": -1.67, "tensor": [[-2.09, 0.38, 0.11], [0.4, -2.0, 0.03], [0.15, -0.06, -0.93]]}, {"site": "O9", "mean": -1.74, "tensor": [[-2.24, -0.09, 0.21], [-0.03, -1.43, 0.15], [0.28, 0.14, -1.55]]}, {"site": "O10", "mean": -1.08, "tensor": [[-1.33, 0.07, 0.02], [-0.03, -0.98, 0.11], [0.06, 0.11, -0.94]]}, {"site": "Cl", "mean": -1.13, "tensor": [[-1.18, 0.05, -0.03], [0.08, -1.11, 0.02], [-0.06, 0.03, -1.09]]}], "infrared_active_frequencies_cm-1": [71, 89, 123, 126, 144, 149, 162, 172, 176, 180, 197, 207, 230, 242, 254, 265, 323, 339, 358, 372, 434, 446, 458, 467, 487, 530, 574, 596, 606, 631, 646, 654, 683, 695, 706, 722, 761, 814, 820, 842, 861, 908, 937, 941, 977, 1026, 1099, 1109, 1145, 1181, 1304, 1357, 1419, 1438, 1575, 3510, 3642], "permittivity_that_each_adds": [0.23, 0.58, 0.45, 0.2, 0.42, 0.31, 0.33, 0.1, 0.18, 0.29, 0.14, 0.03, 0.55, 0.25, 0.04, 0.05, 0.01, 0.01, 0.01, 0.02, 0.02, 0.03, 0.03, 0.07, 0.0, 0.0, 0.0, 0.09, 0.02, 0.02, 0.02, 0.01, 0.03, 0.0, 0.01, 0.03, 0.05, 0.01, 0.05, 0.01, 0.09, 0.05, 0.01, 0.19, 0.16, 0.13, 0.01, 0.0, 0.04, 0.0, 0.07, 0.03, 0.04, 0.01, 0.0, 0.0, 0.0], "other_optical_frequencies_cm-1": [], "highest_polar_longitudinal_frequency_cm-1": 3652}, "measured": ["Measured: refractive index 1.636 (hilgardite, triclinic, single crystal, at 589 nm)."], "ground_state": {"method": "r²SCAN", "program": "dft", "energy_above_hull_meV_per_atom": 0, "magnetic_order": "none"}, "notes_on_the_results": {"notes": ["Of the 5.54 that the ions add to the mean permittivity, 0.58 comes from the vibration at 89 cm⁻¹ (kinetic energy 54% O, 20% Ca and 13% H), 0.55 from that at 230 cm⁻¹ (59% Ca and 27% O) and 0.45 from that at 123 cm⁻¹ (54% Cl and 28% O). The lowest vibration that adds 0.1 or more is at 71 cm⁻¹ (44% O, 29% Cl, 13% H and 10% Ca), and adds 0.23. The polar vibrations' mean frequency, weighted by what each adds and taken over inverse squares, is 148 cm⁻¹.", "The lowest optical vibration's kinetic energy is 44% O, 29% Cl, 13% H and 10% Ca, and the highest one's 94% H."], "on_the_method": {"known_error": "In our tests against measurements, in r²SCAN, electronic permittivities of main-group and closed-shell compounds were typically 4% too high (65 crystals), and static ones under 20 were 4% off (85, mostly measured at room temperature), but no tested crystal was molecular or hydrogen-bonded."}}, "run_times": {"this_property": ["r²SCAN DFPT Γ-point phonons, permittivity and Born charges with their ground state (20 atoms, 4×4×4 k-mesh, further k-points of its own for the field's response): 59 s on 16 vCPUs (AMD EPYC)."]}}